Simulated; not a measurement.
{"formula": "ScAlO3", "space_group": "Pnma", "property": "point defect", "of": {"defect": "F on O's site", "site": ["O", "4c", 0.4555, 0.25, 0.6208]}, "method": {"name": "HSE06 supercell at one k-point, with the atoms held where r²SCAN left them after a search in PBEsol, and corrected for its size", "program": "VASP 6.6.1, with our DFT code for the band gap and the permittivities, and pydefect 0.10.1 for the correction", "known_error": "Twenty donors' levels were 0.13 eV from measured ones on average, but the eight deeper than 0.1 eV were 0.3 off and the worst 1.2."}, "notes": ["Charges from +1 to −1 were calculated, in a supercell of 80 atoms whose images lie 9.9 Å apart. There, at one mean-value k-point, away from Γ, VASP relaxed nine defect structures with PBEsol, and then, with r²SCAN, the best at each charge that the defect held. A relaxation stops, often at its first step in the second functional, once it is predicted to gain under 4 meV more in the first or 8 meV in the second, and that gain is counted. One that runs out of steps may have up to 50 meV left. The size correction (after Kumagai and Oba) uses a static permittivity of 16 to 20 by axis. Of two sites it is on the one that is lowest at a charge of +1, by 0.05 eV in PBEsol. Its other charges were started only there, and on another site its levels may differ.", "Only the nearest neighbours are listed, so longer bonds may be left out.", "The remaining notes are on the crystal's structure and ground state.", "The gap in r²SCAN is typically 20 to 30% too narrow, by our tests."], "caution": "Some of these results are doubtful; see the notes after them.", "values": {"host_band_gap_eV": 6.57, "stable_charges": [1, 0], "further_charges_may_be_stable": true, "transition_levels": [{"charges": "+1/0", "above_valence_band_eV": null, "below_conduction_band_eV": null}]}, "structure": {"cell": {"a": 5.223, "b": 7.211, "c": 4.929}, "sites": [["Sc", "4c", 0.0695, 0.25, 0.4784], ["Al", "4a", 0, 0, 0], ["O", "4c", 0.4555, 0.25, 0.6208], ["O", "8d", 0.1947, 0.5617, 0.6915]], "relaxed_in": "r²SCAN", "starting_structure": "a measured one from the Crystallography Open Database"}, "ground_state": {"method": "r²SCAN", "program": "our DFT code", "energy_above_hull_meV_per_atom": 15, "magnetic_order": "none"}, "notes_on_the_results": {"notes": ["VASP then ran HSE06 on two of the defect's structures and on the perfect cell, with the atoms held. Those are the states that were stable in r²SCAN or might become so, and the hybrid hasn't tested any other charge. The valence-band top is the perfect cell's highest level, moved by r²SCAN's step from its k-point to the true top, and the gap of 6.6 eV is HSE06's by our DFT code.", "As the Fermi level rises through the gap, the defect's charge goes from +1 to 0. (+1/0) isn't settled: at a charge of 0, the study in r²SCAN, with self-interaction taken out, traps its electron, and the hybrid binds it less than that study does, and by under 0.6 eV if at all, on a structure from that study. It isn't known whether the defect can turn negative.", "Counting from the valence-band top, the study from r²SCAN's energies, in the same gap, has (+1/0) at 5.61 eV. That study's energy at a charge of 0 isn't plain r²SCAN's, whose self-interaction tends to spread a carrier. The trapped electron's energy is taken from its orbital, as calculated in the same structure without that carrier.", "At a charge of +1, it has 2 Al at 2.05 Å and 2 Sc at 2.17 to 2.25 Å, where O had 2 Al at 1.91 Å and 2 Sc at 2.06 to 2.13 Å.", "With self-interaction taken out, the study in r²SCAN traps an electron 0.96 eV from the conduction-band bottom, at a charge of 0. Methods can differ by half an eV or more on such a carrier, even on one structure.", "At a charge of −1 the extra electrons spread widely from each of the search's usual starting structures that settled in PBEsol, whose conduction band lies too low. So four distorted starting structures were relaxed again at a k-point where that band lies 0.13 eV higher. None gave a settled structure with those electrons localised in the gap. A DX centre isn't ruled out.", "These further numbers aren't settled. A state at a charge of 0 isn't counted, since a carrier is bound less than in r²SCAN with its self-interaction taken out. If it is counted, then by HSE06's own states, at +1 and 0, (+1/0) lies 0.36 eV below the conduction-band bottom.", "No starting structure put a second electron into the first one's distortion, so a state with two may lie lower than any here, which would deepen its level or add one.", "HSE06 often makes so wide a gap too narrow, by a few tenths of an eV or, in the widest, by over 2 eV, so levels may lie further from one edge or both than is given, and one just inside the true gap may be missed."]}, "run_times": {"this_property": ["Our DFT code, r²SCAN single point (20 atoms, 72 k-points): 7 s on 4 vCPUs (AMD EPYC).", "Our DFT code, HSE06 single point with band energies (20 atoms, 36 k-points, bands at 4 k-points): 47 s on 16 vCPUs (AMD EPYC).", "Our DFT code, r²SCAN single point with band energies (20 atoms, 96 k-points, bands at 4 k-points): 13 s on 4 vCPUs (AMD EPYC).", "Our DFT code, r²SCAN DFPT Γ-point phonons, permittivity and Born charges with their ground state (20 atoms, 72 k-points, further k-points of its own for the field's response): 28 s on 16 vCPUs (AMD EPYC).", "pydefect, finite-size charge corrections, 12 runs: 2 to 3 s each on 4 vCPUs (AMD EPYC), summing to 25 s.", "Its runs, timed or not, include those on the perfect crystal, and the semilocal search for the defect's structures."]}}